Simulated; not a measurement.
{"subject": "4H-SiC with V on 2.78% of the C sites (1.3×10²¹ cm⁻³)", "series": ["Dopants on 2.78% of the C sites of 4H-SiC (1.3×10²¹ cm⁻³)", "V on C in 4H-SiC"], "host": {"name": "4H-SiC", "space_group": "P6_3mc", "conventional_vectors_ang": {"a": [1.539, -2.665, 0.0], "b": [-3.078, 0.0, 0.0], "c": [0.0, 0.0, -10.077]}, "about": "Its lattice was relaxed beforehand in our DFT code, with r²SCAN.", "conduction_edge_at": "M", "valence_edge_at": "Γ"}, "cell": {"about": "One neutral dopant in a periodic cell with the undoped lattice, so the dopants form an ordered array, all of them substitutional, with no pairs, clusters or compensating defects. It doesn't show whether so much can be dissolved, or how much of it would be active in a real sample. In particular, one neutral dopant can't form a negative DX centre by taking another's electron.", "formula": "Si36C35V", "nearest_dopants_apart_ang": 9.2, "vectors_ang": [[9.233, 0.0, 0.0], [-4.617, 7.996, 0.0], [0.0, 0.0, 10.077]]}, "structure": {"method": "r²SCAN in VASP 6.6.1 (our patched build), on a k-mesh of 3×3×3, through Γ, with our own optimiser. PBEsol first relaxed 12 starts with no symmetry in a cell of 72 atoms: the dopant on each of the 2 distinct sites, and on the best one or two, with its neighbours moved out or in, with a bond broken in either of two ways, and shaken. r²SCAN then relaxed the lowest few there, each with the symmetry that it nearly had, and the best once more with no symmetry and a bond stretched. A form with less symmetry is taken only if it's lower by about 0.03 eV. In r²SCAN, a dopant whose valence differs from the replaced atom's began with a moment, and unless one is given lost it, or was lower without it. A hybrid's own relaxation, which wasn't run, might trap a carrier that this leaves free.", "site": "C 2b, beside 4 Si (hexagonal)", "point_group": "m", "keeps_the_site's_symmetry": false, "dopant's_move_ang": 1.21, "bonds_ang": ["Si 2.130", "Si 2.196", "Si 2.196", "C 2.303", "C 2.303", "C 2.487", "C 2.487", "Si 2.601", "Si 2.601", "Si 2.775", "Si 2.776"], "moment_bohr_magnetons": 1.0, "the_replaced_atom's_bonds_ang": ["Si 1.883", "Si 1.883", "Si 1.883", "Si 1.895"], "atoms_near_the_dopant_ang": ["V 0.000 0.000 0.000", "Si -1.143 0.660 -1.671", "Si 0.695 1.549 1.393", "Si -0.994 -1.376 1.393", "C 0.623 -2.145 0.561", "C 2.170 0.533 0.561", "C 0.586 1.433 -1.946", "C -0.948 -1.224 -1.946", "Si 0.625 -2.138 -1.343", "Si 2.164 0.528 -1.343", "Si 2.157 -1.245 1.223", "Si -2.223 1.284 1.056", "C 2.170 -1.253 -1.966", "C 0.639 3.244 0.610", "C -2.490 -2.176 0.610", "Si -2.473 -2.125 -1.283", "Si 0.604 3.205 -1.283", "C 0.664 1.454 3.218", "C -0.927 -1.302 3.218", "C -2.637 1.522 -2.091", "Si 0.618 -0.357 3.735", "C 2.151 -1.242 3.099", "C -2.429 3.163 0.553", "C -3.954 0.522 0.553", "C -2.395 1.383 3.032", "Si 0.617 1.424 -3.846", "Si -0.925 -1.246 -3.846", "Si 3.725 1.414 1.184", "Si 0.638 -3.933 1.184"], "other_forms": [{"energy_over_it_eV": 0.06, "site": "C 2a, beside 4 Si (quasi-cubic)", "point_group": "m", "keeps_the_site's_symmetry": false, "dopant's_move_ang": 1.07, "bonds_ang": ["Si 2.171", "Si 2.171", "Si 2.176", "C 2.255", "C 2.337", "C 2.337", "Si 2.650"], "moment_bohr_magnetons": 1.0}, {"energy_over_it_eV": 0.44, "site": "C 2b, beside 4 Si (hexagonal)", "point_group": "3m", "keeps_the_site's_symmetry": true, "dopant's_move_ang": 1.2, "bonds_ang": ["Si 2.172", "Si 2.172", "Si 2.172", "C 2.235", "C 2.235", "C 2.235", "Si 2.669", "Si 2.669", "Si 2.669", "Si 2.843"], "moment_bohr_magnetons": 1.0}, {"energy_over_it_eV": 1.55, "site": "C 2b, beside 4 Si (hexagonal)", "point_group": "3m", "keeps_the_site's_symmetry": true, "dopant's_move_ang": 0.75, "bonds_ang": ["Si 2.180", "Si 2.321", "Si 2.321", "Si 2.321"], "moment_bohr_magnetons": 1.0}], "notes": ["Another site or form lies close, and the other methods might prefer it."]}, "lattice_strain": {"method": "r²SCAN in VASP 6.6.1 (our patched build): the doped cell's stress, less the undoped cell's and corrected for the plane waves' cutoff and the forces left on its atoms, over the host's stiffness. This is the strain that would free the cell, to first order, averaged over the dopant's orientations. It includes the free carriers' own effect. The bands below are at the undoped lattice, and the gap's further change is the undoped host's under this strain, in r²SCAN.", "known_error": "Against measured lattices, for 17 dopants in Si, Ge, diamond, GaAs, GaSb and two oxides, the median error in the strain over the dopants' density was 0.25 Å³, or 9%, with every sign right, which passed our check. In those oxides, Nb's in SrTiO₃ was 1% too large, and Sn's in In₂O₃ 37% too small. It has no layered host.", "mean_linear_strain_percent": 0.408, "by_axis_percent": {"across c": 0.244, "along c": 0.735}, "linear_strain_over_the_dopants'_density_ang3": 3.04, "gap's_further_change_eV": -0.036}, "bands": {"method": "Each method is a self-consistent run in VASP 6.6.1 (our patched build) on the structure above, with a Gaussian smearing of 0.08 eV and no spin–orbit coupling. Our own script unfolds its orbitals by projecting them on the host's Bloch states. A doped cell's band edge is where most of the weight of the host's edge state has gone, so the dopant's own states may lie in the gap beyond it. Where the dopant splits degenerate states, an edge or valley is the mean of those that fold onto one k-point of the cell. Changes are from the same cell with no dopant, and an edge's own shift is against the mean potential at the cores of the host's atoms beyond the dopant's neighbours. A share on an atom is that of the weight within all the atoms' spheres. Carriers count as free where over half of their orbital (or 35%, if that gives a whole number of them) lies on the host's few states nearest the edge, or nearly all on its nearest dozen, and the edge itself holds some. Two filled orbitals that share one such state evenly count as one. The plane waves reach 430 eV, with the PAW files C_GW, Si_GW and V_sv. The array folds host states near the conduction edge onto each other, and the dopant's self-consistent potential mixes them. The scattering potential is the root-mean-square matrix element between those that first become nearly level, about 0.40 eV from the edge and 0.79 Å⁻¹ apart, times the cell's volume. Where a second band is nearly level at the same wavevector, the mean includes the element with it too, which may be zero by symmetry. In the Born approximation the rate of scattering between them goes as its square. It isn't a mobility, and says nothing of scattering between other states. It's left out where the dopant mixes them strongly with further levels. Levels are from the doped cell's valence edge, and their ranges are over the k-points that were run. The dopant's own are the states with over a quarter of their weight on it, within the energies that were looked at.", "known_error": "Which of a dopant's carriers are bound, and its own levels, weren't checked against measurements, and one dopant in a cell can't be a mixture of charge states. Mo on 6.25% of In₂O₃'s In sites has no free electrons here in HSE06, though measured Mo-doped films have 2 to 5×10²⁰ cm⁻³. In our tests on F in ZnO and Al in Si, a cutoff of 620 eV with finer grids moved the meta-GGAs' change of gap, Fermi level and mass by at most 1%. For Al in 54 atoms of Si, a finer k-mesh moved HSE06's by 3%, 1% and under 1%. The array's shape matters. For 147 dopants in two shapes of cell, scaled to one concentration, r²SCAN's change of gap differed by a median of 0.012 eV (28% of it), and for one in ten by over 0.04 eV, or more than its own size. ", "HSE06, a screened hybrid": {"k_mesh": "2×2×2, shifted off Γ", "spin": "It was started with a moment, and the array's moments are all parallel. An edge's level is the two spins' mean.", "outcome": "It gives no free carriers.", "moment_bohr_magnetons": {"cell": 1.0, "in_the_dopant's_sphere": 0.85, "in_its_neighbours'": -0.03}, "undoped_gap_eV": 3.137, "gap_change_eV": 0.094, "conduction_edge": {"shift_eV": -0.037, "weight_kept_percent": 85, "on_the_dopant_percent": 7.8, "split_in_the_majority_spin_between": [{"shift_eV": -0.134, "weight_percent": 66}, {"shift_eV": 0.247, "weight_percent": 20}], "minority_spin_over_majority_eV": 0.018}, "valence_edge": {"shift_eV": -0.131, "weight_kept_percent": 81, "on_the_dopant_percent": 1.1, "split_in_the_majority_spin_between": [{"shift_eV": -0.161, "weight_percent": 40}, {"shift_eV": -0.114, "weight_percent": 41}], "minority_spin_over_majority_eV": 0.013}, "gap_between_the_cell's_filled_and_empty_bands_at_the_k_points_run_eV": 1.215, "impurity_bands_in_the_gap": [{"spin": "majority", "range_at_its_few_k_points_eV": [0.22, 0.42], "on_the_dopant_percent": 48, "on_its_neighbours_percent": 19, "can_hold_electrons": 1}, {"spin": "minority", "range_at_its_few_k_points_eV": [0.56, 0.7], "on_the_dopant_percent": 43, "on_its_neighbours_percent": 25, "can_hold_electrons": 1}, {"spin": "majority", "range_at_its_few_k_points_eV": [0.53, 1.01], "on_the_dopant_percent": 49, "on_its_neighbours_percent": 19, "can_hold_electrons": 1}, {"spin": "minority", "range_at_its_few_k_points_eV": [0.79, 1.25], "on_the_dopant_percent": 45, "on_its_neighbours_percent": 22, "can_hold_electrons": 1}, {"spin": "majority", "range_at_its_few_k_points_eV": [1.01, 1.28], "on_the_dopant_percent": 73, "on_its_neighbours_percent": 6, "can_hold_electrons": 1}, {"spin": "majority", "range_at_its_few_k_points_eV": [1.43, 1.56], "on_the_dopant_percent": 62, "on_its_neighbours_percent": 11, "can_hold_electrons": 1}, {"spin": "minority", "range_at_its_few_k_points_eV": [1.72, 1.9], "on_the_dopant_percent": 59, "on_its_neighbours_percent": 14, "can_hold_electrons": 1}], "dopant's_own_levels": [{"shell": "d", "lies": "in the gap", "spin": "majority", "mean_eV": 0.39, "range_eV": [0.22, 0.55], "filled_percent": 100, "on_the_dopant_percent": 49}, {"shell": "d", "lies": "in the gap", "spin": "minority", "mean_eV": 0.67, "range_eV": [0.57, 0.81], "filled_percent": 100, "on_the_dopant_percent": 43}, {"shell": "d", "lies": "in the gap", "spin": "majority", "mean_eV": 1.28, "range_eV": [0.94, 1.55], "filled_percent": 100, "on_the_dopant_percent": 65}, {"shell": "d", "lies": "in the gap", "spin": "minority", "mean_eV": 1.84, "range_eV": [1.72, 1.89], "filled_percent": 100, "on_the_dopant_percent": 59}, {"shell": "d", "lies": "in the conduction band", "spin": "minority", "mean_eV": 3.84, "range_eV": [3.68, 3.88], "filled_percent": 0, "on_the_dopant_percent": 46}, {"shell": "d", "lies": "in the conduction band", "spin": "majority", "mean_eV": 4.32, "range_eV": [4.02, 4.5], "filled_percent": 0, "on_the_dopant_percent": 36}, {"shell": "d", "lies": "in the conduction band", "spin": "majority", "mean_eV": 4.91, "range_eV": [4.76, 5.13], "filled_percent": 0, "on_the_dopant_percent": 37}, {"shell": "d", "lies": "in the conduction band", "spin": "minority", "mean_eV": 5.13, "range_eV": [4.93, 5.47], "filled_percent": 0, "on_the_dopant_percent": 45}], "energies_looked_at_eV": [-1.2, 6.7], "notes": ["The cell's own gap is narrower than that between these edges, since other states lie between them.", "Its k-mesh is too coarse to give a wide band's mean level or filling, and may part one such band into several entries."]}, "r²SCAN, a meta-GGA": {"k_mesh": "3×3×3, through Γ", "spin": "It was started with a moment, and the array's moments are all parallel. An edge's level is the two spins' mean.", "outcome": "It gives no free carriers.", "moment_bohr_magnetons": {"cell": 1.0, "in_the_dopant's_sphere": 0.8, "in_its_neighbours'": -0.02}, "undoped_gap_eV": 2.605, "gap_change_eV": 0.072, "conduction_edge": {"shift_eV": -0.052, "weight_kept_percent": 83, "on_the_dopant_percent": 10.0, "split_in_the_majority_spin_between": [{"shift_eV": -0.137, "weight_percent": 65}, {"shift_eV": 0.256, "weight_percent": 18}], "minority_spin_over_majority_eV": -0.002}, "valence_edge": {"shift_eV": -0.124, "weight_kept_percent": 82, "on_the_dopant_percent": 0.9, "split_in_the_majority_spin_between": [{"shift_eV": -0.149, "weight_percent": 40}, {"shift_eV": -0.108, "weight_percent": 41}], "minority_spin_over_majority_eV": 0.009}, "gap_between_the_cell's_filled_and_empty_bands_at_the_k_points_run_eV": 0.592, "scattering_potential_for_electrons_eV_ang3": 100.0, "impurity_bands_in_the_gap": [{"spin": "majority", "mean_eV": 0.34, "range_eV": [0.26, 0.41], "filled_percent": 100, "on_the_dopant_percent": 48, "on_its_neighbours_percent": 18, "can_hold_electrons": 1}, {"spin": "minority", "mean_eV": 0.58, "range_eV": [0.48, 0.64], "filled_percent": 100, "on_the_dopant_percent": 44, "on_its_neighbours_percent": 23, "can_hold_electrons": 1}, {"spin": "majority", "mean_eV": 0.74, "range_eV": [0.51, 1.0], "filled_percent": 100, "on_the_dopant_percent": 49, "on_its_neighbours_percent": 20, "can_hold_electrons": 1}, {"spin": "minority", "mean_eV": 0.88, "range_eV": [0.72, 1.12], "filled_percent": 100, "on_the_dopant_percent": 46, "on_its_neighbours_percent": 22, "can_hold_electrons": 1}, {"spin": "majority", "mean_eV": 1.47, "range_eV": [1.21, 1.61], "filled_percent": 100, "on_the_dopant_percent": 69, "on_its_neighbours_percent": 9, "can_hold_electrons": 2}, {"spin": "minority", "mean_eV": 1.8, "range_eV": [1.72, 1.85], "filled_percent": 100, "on_the_dopant_percent": 59, "on_its_neighbours_percent": 14, "can_hold_electrons": 1}], "dopant's_own_levels": [{"shell": "d", "lies": "in the gap", "spin": "majority", "mean_eV": 0.46, "range_eV": [0.26, 0.65], "filled_percent": 100, "on_the_dopant_percent": 48}, {"shell": "d", "lies": "in the gap", "spin": "minority", "mean_eV": 0.73, "range_eV": [0.54, 1.12], "filled_percent": 100, "on_the_dopant_percent": 45}, {"shell": "d", "lies": "in the gap", "spin": "majority", "mean_eV": 1.41, "range_eV": [0.93, 1.6], "filled_percent": 100, "on_the_dopant_percent": 67}, {"shell": "d", "lies": "in the gap", "spin": "minority", "mean_eV": 1.8, "range_eV": [1.72, 1.85], "filled_percent": 100, "on_the_dopant_percent": 59}, {"shell": "d", "lies": "in the conduction band", "spin": "majority", "mean_eV": 3.48, "range_eV": [3.08, 4.23], "filled_percent": 0, "on_the_dopant_percent": 47}, {"shell": "d", "lies": "in the conduction band", "spin": "minority", "mean_eV": 3.59, "range_eV": [2.88, 4.57], "filled_percent": 0, "on_the_dopant_percent": 42}], "energies_looked_at_eV": [-1.1, 6.2], "notes": ["The cell's own gap is narrower than that between these edges, since other states lie between them."]}, "TASK, a meta-GGA made for band gaps": {"k_mesh": "3×3×3, through Γ", "spin": "It was started with a moment, and the array's moments are all parallel. An edge's level is the two spins' mean.", "outcome": "It gives no free carriers.", "moment_bohr_magnetons": {"cell": 1.0, "in_the_dopant's_sphere": 0.93, "in_its_neighbours'": -0.05}, "undoped_gap_eV": 2.955, "gap_change_eV": 0.048, "conduction_edge": {"shift_eV": -0.081, "weight_kept_percent": 81, "on_the_dopant_percent": 11.0, "split_in_the_majority_spin_between": [{"shift_eV": -0.166, "weight_percent": 66}, {"shift_eV": 0.291, "weight_percent": 15}], "minority_spin_over_majority_eV": 0.003}, "valence_edge": {"shift_eV": -0.129, "weight_kept_percent": 82, "on_the_dopant_percent": 0.8, "split_in_the_majority_spin_between": [{"shift_eV": -0.155, "weight_percent": 41}, {"shift_eV": -0.112, "weight_percent": 41}], "minority_spin_over_majority_eV": 0.009}, "gap_between_the_cell's_filled_and_empty_bands_at_the_k_points_run_eV": 0.76, "impurity_bands_in_the_gap": [{"spin": "majority", "mean_eV": 0.35, "range_eV": [0.27, 0.44], "filled_percent": 100, "on_the_dopant_percent": 49, "on_its_neighbours_percent": 18, "can_hold_electrons": 1}, {"spin": "minority", "mean_eV": 0.68, "range_eV": [0.61, 0.73], "filled_percent": 100, "on_the_dopant_percent": 43, "on_its_neighbours_percent": 24, "can_hold_electrons": 1}, {"spin": "majority", "mean_eV": 0.7, "range_eV": [0.51, 0.95], "filled_percent": 100, "on_the_dopant_percent": 51, "on_its_neighbours_percent": 18, "can_hold_electrons": 1}, {"spin": "minority", "mean_eV": 1.04, "range_eV": [0.83, 1.32], "filled_percent": 100, "on_the_dopant_percent": 45, "on_its_neighbours_percent": 23, "can_hold_electrons": 1}, {"spin": "majority", "mean_eV": 1.48, "range_eV": [1.36, 1.55], "filled_percent": 100, "on_the_dopant_percent": 71, "on_its_neighbours_percent": 8, "can_hold_electrons": 1}, {"spin": "majority", "mean_eV": 1.74, "range_eV": [1.65, 1.81], "filled_percent": 100, "on_the_dopant_percent": 70, "on_its_neighbours_percent": 8, "can_hold_electrons": 1}, {"spin": "minority", "mean_eV": 1.99, "range_eV": [1.91, 2.04], "filled_percent": 100, "on_the_dopant_percent": 59, "on_its_neighbours_percent": 14, "can_hold_electrons": 1}], "dopant's_own_levels": [{"shell": "d", "lies": "in the gap", "spin": "majority", "mean_eV": 0.45, "range_eV": [0.27, 0.61], "filled_percent": 100, "on_the_dopant_percent": 49}, {"shell": "d", "lies": "in the gap", "spin": "minority", "mean_eV": 0.78, "range_eV": [0.62, 0.95], "filled_percent": 100, "on_the_dopant_percent": 44}, {"shell": "d", "lies": "in the gap", "spin": "majority", "mean_eV": 1.61, "range_eV": [1.36, 1.8], "filled_percent": 100, "on_the_dopant_percent": 70}, {"shell": "d", "lies": "in the gap", "spin": "minority", "mean_eV": 1.99, "range_eV": [1.91, 2.04], "filled_percent": 100, "on_the_dopant_percent": 60}, {"shell": "d", "lies": "in the conduction band", "spin": "majority", "mean_eV": 3.63, "range_eV": [3.19, 4.29], "filled_percent": 0, "on_the_dopant_percent": 51}, {"shell": "d", "lies": "in the conduction band", "spin": "minority", "mean_eV": 4.01, "range_eV": [3.24, 5.09], "filled_percent": 0, "on_the_dopant_percent": 41}], "energies_looked_at_eV": [-1.2, 6.5], "notes": ["The cell's own gap is narrower than that between these edges, since other states lie between them."]}, "LAK, a meta-GGA made for gaps and bonding": {"k_mesh": "3×3×3, through Γ", "spin": "It was started with a moment, and the array's moments are all parallel. An edge's level is the two spins' mean.", "outcome": "It gives no free carriers.", "moment_bohr_magnetons": {"cell": 1.0, "in_the_dopant's_sphere": 0.8, "in_its_neighbours'": -0.02}, "undoped_gap_eV": 3.008, "gap_change_eV": 0.019, "conduction_edge": {"shift_eV": -0.103, "weight_kept_percent": 81, "on_the_dopant_percent": 11.0, "split_in_the_majority_spin_between": [{"shift_eV": -0.213, "weight_percent": 60}, {"shift_eV": 0.217, "weight_percent": 20}], "minority_spin_over_majority_eV": 0.002}, "valence_edge": {"shift_eV": -0.122, "weight_kept_percent": 82, "on_the_dopant_percent": 0.8, "split_in_the_majority_spin_between": [{"shift_eV": -0.147, "weight_percent": 41}, {"shift_eV": -0.106, "weight_percent": 41}], "minority_spin_over_majority_eV": 0.009}, "gap_between_the_cell's_filled_and_empty_bands_at_the_k_points_run_eV": 0.74, "scattering_potential_for_electrons_eV_ang3": 120.0, "impurity_bands_in_the_gap": [{"spin": "majority", "mean_eV": 0.41, "range_eV": [0.32, 0.47], "filled_percent": 100, "on_the_dopant_percent": 49, "on_its_neighbours_percent": 19, "can_hold_electrons": 1}, {"spin": "minority", "mean_eV": 0.66, "range_eV": [0.58, 0.72], "filled_percent": 100, "on_the_dopant_percent": 44, "on_its_neighbours_percent": 24, "can_hold_electrons": 1}, {"spin": "majority", "mean_eV": 0.83, "range_eV": [0.59, 1.1], "filled_percent": 100, "on_the_dopant_percent": 49, "on_its_neighbours_percent": 21, "can_hold_electrons": 1}, {"spin": "minority", "mean_eV": 0.97, "range_eV": [0.8, 1.22], "filled_percent": 100, "on_the_dopant_percent": 47, "on_its_neighbours_percent": 22, "can_hold_electrons": 1}, {"spin": "majority", "mean_eV": 1.58, "range_eV": [1.32, 1.72], "filled_percent": 100, "on_the_dopant_percent": 69, "on_its_neighbours_percent": 9, "can_hold_electrons": 2}, {"spin": "minority", "mean_eV": 1.93, "range_eV": [1.86, 1.99], "filled_percent": 100, "on_the_dopant_percent": 59, "on_its_neighbours_percent": 15, "can_hold_electrons": 1}], "dopant's_own_levels": [{"shell": "d", "lies": "in the gap", "spin": "majority", "mean_eV": 0.53, "range_eV": [0.32, 0.74], "filled_percent": 100, "on_the_dopant_percent": 49}, {"shell": "d", "lies": "in the gap", "spin": "minority", "mean_eV": 0.82, "range_eV": [0.62, 1.22], "filled_percent": 100, "on_the_dopant_percent": 45}, {"shell": "d", "lies": "in the gap", "spin": "majority", "mean_eV": 1.52, "range_eV": [1.02, 1.71], "filled_percent": 100, "on_the_dopant_percent": 67}, {"shell": "d", "lies": "in the gap", "spin": "minority", "mean_eV": 1.93, "range_eV": [1.86, 1.99], "filled_percent": 100, "on_the_dopant_percent": 59}, {"shell": "d", "lies": "in the conduction band", "spin": "majority", "mean_eV": 3.82, "range_eV": [3.35, 4.54], "filled_percent": 0, "on_the_dopant_percent": 46}, {"shell": "d", "lies": "in the conduction band", "spin": "minority", "mean_eV": 3.86, "range_eV": [3.15, 4.9], "filled_percent": 0, "on_the_dopant_percent": 43}], "energies_looked_at_eV": [-1.1, 6.5], "notes": ["The cell's own gap is narrower than that between these edges, since other states lie between them."]}, "agreement": "The methods agree on the number of free carriers. At the undoped lattice the gap widens in HSE06, r²SCAN, TASK and LAK."}, "run_times": ["PBEsol relaxation of a doped cell in VASP, 12 runs (72 atoms): 472 to 3,635 s each on 8 vCPUs (AMD EPYC).", "r²SCAN relaxation of a doped cell in VASP, 5 runs (72 atoms): 927 to 2,631 s each on 32 vCPUs (AMD EPYC).", "r²SCAN bands of the doped cell in VASP (72 atoms): 672 s on 32 vCPUs (AMD EPYC).", "r²SCAN bands of the undoped cell in VASP (72 atoms): 254 s on 32 vCPUs (AMD EPYC).", "TASK bands of the doped cell in VASP (72 atoms): 822 s on 32 vCPUs (AMD EPYC).", "TASK bands of the undoped cell in VASP (72 atoms): 220 s on 32 vCPUs (AMD EPYC).", "LAK bands of the doped cell in VASP (72 atoms): 745 s on 32 vCPUs (AMD EPYC).", "LAK bands of the undoped cell in VASP (72 atoms): 433 s on 32 vCPUs (AMD EPYC).", "HSE06 bands of the doped cell in VASP (72 atoms): 4,717 s on 32 vCPUs (Intel Xeon).", "HSE06 bands of the undoped cell in VASP (72 atoms): 2,150 s on 32 vCPUs (AMD EPYC).", "r²SCAN stress of the doped cell in VASP (72 atoms): 1,614 s on 16 vCPUs (AMD EPYC).", "r²SCAN stress of the undoped cell in VASP (72 atoms): 300 s on 16 vCPUs (AMD EPYC)."]}